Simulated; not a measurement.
{"formula": "Ba2CeUO6", "space_group": "C2/m", "property": "band gap", "method": {"name": "HSE06, without phonons or spin–orbit coupling", "program": "dft", "known_error": "We have no test on such magnets, and in our tests on four magnetic dioxides of actinides HSE06 missed the measured gap by 0.3 eV on average."}, "notes": ["The least direct gap is taken within one spin.", "Spin–orbit coupling, which is left out, splits a partly filled f shell, and may change this gap markedly.", "Coordinates of k are in the reciprocal axes of the conventional cell.", "The remaining notes are on the crystal's structure and ground state.", "The ground state's moments on uranium are the spins alone, without the orbital moments that spin–orbit coupling brings. The real moments on uranium, and their order, may be quite different, or they may vanish.", "r²SCAN+U can choose the wrong magnetic order, or give one to a crystal that really has none."], "values": {"band_gap_eV": 2.72, "gap_type": "between opposite spins", "valence_top_at": "Γ", "conduction_bottom_at": "zone-boundary point k = (0, 0, 0.5)", "least_direct_gap_eV": 2.95, "least_direct_gap_at": "zone-boundary point k = (0, 0, 0.5)", "band_gap_with_spin_orbit_eV": null, "sizes_of_the_largest_moments_within_atomic_spheres_μB": {"Ce": 0.94, "U": 0.89}}, "structure": {"cell": {"a": 10.81, "b": 6.254, "c": 6.317, "beta": 125.32}, "sites": [["Ba", "4i", 0.2489, 0, 0.7374], ["Ce", "2a", 0, 0, 0], ["U", "2d", 0, 0.5, 0.5], ["O", "4i", 0.2639, 0, 0.1745], ["O", "8j", 0.0508, 0.2596, 0.3144]], "relaxed_in": "r²SCAN+U (U = 1 eV on Ce and 1 eV on uranium)", "starting_structure": "a guess, made by putting other elements into another crystal's structure, and relaxing or resizing it with learned potentials"}, "ground_state": {"method": "r²SCAN+U", "program": "dft", "energy_above_hull_meV_per_atom": 0, "band_gap_eV": 1.08, "band_gap_with_spin_orbit_eV": 0.95, "magnetic_order": "ferrimagnetic"}, "notes_on_the_results": {"notes": ["The valence top is in the spin of the positive moments, and the conduction bottom in the other.", "HSE06 with spin–orbit coupling isn't set up here for magnets. The change that the coupling makes in r²SCAN+U would leave a gap of 2.59 eV, but what it does to this partly filled shell there needn't hold in HSE06.", "The remaining notes are on the crystal's structure and ground state.", "The crystal's relaxation began in space group P-1 with 10 atoms in the primitive cell, and ended within 0.03 Å of the higher symmetry of space group C2/m."]}, "run_times": {"this_property": ["HSE06 single point with band energies, 2 runs (10 atoms, 60 k-points, bands at 7 k-points, spin-polarised): 5.4 to 5.7 min each on 16 vCPUs (AMD EPYC).", "PBEsol+U single point, 2 runs (10 atoms, 3×3×3 k-mesh, spin-polarised): 30 to 39 s each on 4 vCPUs (Intel Xeon).", "PBEsol+U search for the lowest filling of the orbitals (10 atoms, 3×3×3 k-mesh, spin-polarised, light settings): 70 s on 4 vCPUs (Intel Xeon).", "Together these used 3.1 vCPU-hours."]}}